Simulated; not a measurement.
{"formula": "Ce2CuGe6", "space_group": "Amm2", "property": "magnetic ground state among collinear orders", "method": {"name": "r²SCAN", "program": "dft", "known_error": "On compounds of Ce, Yb and the actinides in our tests, it told rightly whether a magnet has a net moment or is an antiferromagnet in 29 of 41, and gave moments to 30 of 43 that have no magnetic order."}, "notes": ["The moments are spins alone, and a site's is that within a sphere whose radius is about 0.4 of its atom's shortest bond.", "A label such as Ce1 counts that element's sites, in the structure's order.", "The polarisation is averaged over about 0.1 eV.", "A real form can lie above another if it is made at high pressure or temperature. DFT can also misrank two forms, as r²SCAN puts rutile above anatase, and hcp Co above bcc.", "r²SCAN leaves the 4f electron of trivalent Ce at the Fermi level, which can make an insulator a metal. A partly filled 4f shell has several states in r²SCAN, and a calculation can end in one that is up to 0.1 eV per atom above the lowest.", "r²SCAN can give a metal moments that are too large, or that the real one lacks, and can choose the wrong order.", "The moment on Ce is the spin alone, without the orbital moment, which opposes the spin and is usually larger."], "caution": "Some of these results are doubtful; see the notes after them.", "structure": {"cell": {"a": 4.19, "b": 4.101, "c": 21.709}, "sites": [["Ce", "2a", 0, 0, 0], ["Ce", "2a", 0, 0, 0.3317], ["Cu", "2b", 0.5, 0, 0.5562], ["Ge", "2a", 0, 0, 0.6133], ["Ge", "2a", 0, 0, 0.7262], ["Ge", "2b", 0.5, 0, 0.1137], ["Ge", "2b", 0.5, 0, 0.2272], ["Ge", "2b", 0.5, 0, 0.4469], ["Ge", "2b", 0.5, 0, 0.8791]], "relaxed_in": "r²SCAN", "starting_structure": "a calculated one from the Materials Project"}, "values": {"magnetic_order": "ferrimagnetic", "kind_of_order_is_decided_in_this_method": false, "net_moment_μB_per_formula_unit": 0.89, "magnetisation_T": 0.055, "site_moments_μB": {"Ce1": [0.91, -0.91], "Ce2": 0.86}, "spin_polarisation_at_fermi_level_percent": 33, "list_of_orders": [{"order": "parallel spins with another filling of the orbitals", "energy_meV_per_magnetic_atom": -6.5}, {"order": "spins opposed in all of the Ce1–Ce1 pairs at 4.10 Å, all of the Ce2–Ce2 pairs at 4.10 Å, half of the Ce1–Ce2 pairs at 4.19 Å, all of the Ce1–Ce1 pairs at 4.19 Å and none of the Ce1–Ce2 pairs at 7.20 Å", "energy_meV_per_magnetic_atom": -0.9}, {"order": "the ground state's order (spins opposed in all of the Ce1–Ce1 pairs at 4.10 Å, none of the Ce2–Ce2 pairs at 4.10 Å, half of the Ce1–Ce2 pairs at 4.19 Å, all of the Ce1–Ce1 pairs at 4.19 Å and half of the Ce1–Ce2 pairs at 7.20 Å)", "energy_meV_per_magnetic_atom": -0.7}, {"order": "parallel spins", "energy_meV_per_magnetic_atom": 0}]}, "measured": ["The measured magnetic order is antiferromagnetic, from magnetic and electrical properties, on a single crystal (Kawai, thesis, 2008).", "A real order can be non-collinear, or repeat over a longer distance than any of the few arrangements that are calculated."], "ground_state": {"method": "r²SCAN", "program": "dft", "energy_above_hull_meV_per_atom": 62}, "notes_on_the_results": {"notes": ["By their coarse meshes of k-points, the list's energies can be several meV off.", "The crystal lies 62 meV per atom above another structure of this formula, one built by analogy with a form of Dy₂PdGe₆, in space group Cmce.", "The magnetic order is undecided, since the lowest states are too close to rank with confidence. One of them has a net moment of 1.8 μB per formula unit, and the values are for another. Spins are opposed in all of the Ce1–Ce1 pairs at 4.10 Å and in none of the Ce2–Ce2 pairs at 4.10 Å.", "This is the lowest state found from 14 collinear starts. The list's distances and energies, per Ce, are from rougher runs with fewer k-points, on the structure relaxed from parallel spins. With the two compared states relaxed and with the full k-points, this state lies 2.3 meV per Ce below the state that is the list's zero. The list leaves out further states, from +0.6 up.", "In its magnetic order, a distortion shifts atoms by up to 0.01 Å, which is averaged out in the structure that is given."]}}